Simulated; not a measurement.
{"formula": "V5Pd", "space_group": "Cmmm", "property": "phonon-limited electrical resistivity", "method": {"name": "An attempt at harmonic phonons and their coupling to each spin's electrons by linear response in PBEsol, without spin–orbit coupling", "program": "dft", "known_error": "It leaves out magnons and disorder of the spins, and in our tests it gave 0.24 to 0.79 times the measured resistivities of seven magnets that are ordered at 300 K, and Fe's current a polarisation of 21%, against 77% measured in a film (arXiv:2412.20531)."}, "notes": ["It's in PBEsol since we don't run r²SCAN's linear response on magnets."], "caution": "The crystal's structure or ground state is in some doubt; see the notes after the results.", "values": {"resistivity_300K_microohm_cm": null}, "structure": {"cell": {"a": 4.349, "b": 12.336, "c": 3.035}, "sites": [["V", "2a", 0, 0, 0], ["V", "4i", 0, 0.3243, 0], ["V", "4j", 0, 0.166, 0.5], ["Pd", "2c", 0.5, 0, 0.5]], "relaxed_in": "r²SCAN", "starting_structure": "a calculated one from the Open Quantum Materials Database"}, "ground_state": {"method": "r²SCAN", "program": "dft", "energy_above_hull_meV_per_atom": 23, "magnetic_order": "antiferromagnetic"}, "notes_on_the_results": {"notes": ["No value is given. PBEsol loses its moments, so the response would be of another state than the ground state's. Either state may be the real one.", "The remaining notes are on the crystal's structure and ground state.", "The crystal lies 23 meV per atom above another structure of this formula, one built by analogy with a form of V₅Mn, in space group C2/m.", "Only some starts reach its moments, and DFT often gives such a metal moments that the real one lacks, so this one's may not be real."]}, "run_times": {"this_property": ["PBEsol single point, 2 runs (12 atoms): 8 s (72 k-points, spin-polarised) and 42 s (576 k-points) on 4 vCPUs.", "PBEsol single point (12 atoms, 576 k-points, spin-polarised): 14 s on 16 vCPUs (Intel Xeon).", "PBEsol relaxation (12 atoms, 252 k-points, 6 steps): 17 s on 16 vCPUs (Intel Xeon).", "Together these used 12 vCPU-minutes."]}}